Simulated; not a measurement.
{"formula": "Sc4FeIn3", "space_group": "P4/mmm", "property": "magnetic moments under pressure", "method": {"name": "r²SCAN, from cells of slightly less and more volume with the shape and atoms relaxed, at 0 K", "program": "dft", "known_error": "In our tests of r²SCAN on three strongly magnetic metals, the net moment's fall with pressure was within 12% of the measured one in two of them, but three times too small in YFe₂, and in 29 crystals whose d ln m/d ln V was 1 or more, another meta-GGA found no magnetic order in half, and typically differed by a factor of two in the rest."}, "notes": ["The remaining notes are on the crystal's structure and ground state.", "r²SCAN puts the magnetic metals Cr, Fe and Co too low in energy beside many of their compounds, so one that has been made can seem unstable, most of all where that element is among its competing phases.", "r²SCAN can give a metal moments that are too large, or that the real one lacks, and can choose the wrong order."], "values": {"log_moment_slope_with_log_volume": 1.32, "hydrostatic_bulk_modulus_GPa": 74.5}, "structure": {"cell": {"a": 3.276, "c": 15.566}, "sites": [["Sc", "2g", 0, 0, 0.0977], ["Sc", "2g", 0, 0, 0.3654], ["Fe", "1c", 0.5, 0.5, 0], ["In", "1d", 0.5, 0.5, 0.5], ["In", "2h", 0.5, 0.5, 0.2321]], "relaxed_in": "r²SCAN", "starting_structure": "a calculated one from the Alexandria database"}, "ground_state": {"method": "r²SCAN", "program": "dft", "energy_above_hull_meV_per_atom": 42, "magnetic_order": "antiferromagnetic"}, "notes_on_the_results": {"notes": ["With 2% less and more volume (steps of 0.02 in ln V), and the shape and atoms relaxed, in the same magnetic order, the pressure changes by +1.55 and −1.43 GPa, which is a bulk modulus of 74.5 GPa. Each 1% of volume changes a by 0.31% and c by 0.38%.", "The integral of the spin density's size, which is 0.56 μB per atom, changes by −2.68% when squeezed and by +2.60% when stretched, so d ln m/d ln V is 1.32."]}, "run_times": {"this_property": ["r²SCAN relaxation in a fixed cell, 5 runs (16 atoms, 256 k-points, spin-polarised): from 18 s (1 step) to 37 s (3 steps) on 16 vCPUs (AMD EPYC), summing to 2.3 min."]}}